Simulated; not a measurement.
{"formula": "ScFe2GaC", "space_group": "Cmcm", "property": "magnetic ground state among collinear orders", "method": {"name": "r²SCAN", "program": "dft", "known_error": "On metals of V to Ni other than oxides and halides in our tests, it told rightly whether a magnet has a net moment or is an antiferromagnet in 82 of 96, made strong magnets' net moments 14% too large on average, and gave moments to 13 of 22 that have no magnetic order. Its competing phases and elements may have used any of our builds. Put on one zero, their energies agreed within 0.13 meV per atom in nine of ten, but about one magnetic run in fifty ended in another state."}, "notes": ["The moments are spins alone, and a site's is that within a sphere whose radius is about 0.4 of its atom's shortest bond.", "r²SCAN puts the magnetic metals Cr, Fe and Co too low in energy beside many of their compounds, so one that has been made can seem unstable, most of all where that element is among its competing phases.", "Plain r²SCAN's moments in the antiferromagnetic metals that we tested were about right where the measured ones are large, but 1 to 2 μB too high where those are about 2 μB or less. Plain r²SCAN also gives moments, small or large, to many metals that have no magnetic order."], "caution": "Some of these results are doubtful; see the notes after them.", "structure": {"cell": {"a": 3.35, "b": 10.898, "c": 7.2}, "sites": [["Sc", "4c", 0, 0.4712, 0.25], ["Fe", "8f", 0, 0.1612, 0.0496], ["Ga", "4c", 0, 0.7445, 0.25], ["C", "4a", 0, 0, 0]], "relaxed_in": "r²SCAN", "starting_structure": "a calculated one from the Alexandria database"}, "values": {"magnetic_order": "antiferromagnetic", "kind_of_order_is_decided_in_this_method": true, "net_moment_μB_per_formula_unit": 0.0, "site_moments_μB": {"Fe": [1.96, -1.96], "Ga": [0.08, -0.08]}, "list_of_orders": [{"order": "the ground state's order (spins opposed in none of the Fe–Fe pairs at 2.66 Å, none at 2.89 Å and all at 3.58 Å)", "energy_meV_per_magnetic_atom": -174}, {"order": "spins opposed in all of the Fe–Fe pairs at 2.66 Å, none at 2.89 Å and all at 3.58 Å", "energy_meV_per_magnetic_atom": -7.4}, {"order": "parallel spins", "energy_meV_per_magnetic_atom": 0}, {"order": "spins opposed in all of the Fe–Fe pairs at 2.66 Å, all at 2.89 Å and all at 3.58 Å", "energy_meV_per_magnetic_atom": 8.8}]}, "ground_state": {"method": "r²SCAN", "program": "dft", "energy_above_hull_meV_per_atom": 103}, "notes_on_the_results": {"notes": ["By their coarse meshes of k-points, the list's energies can be several meV off.", "Spins are parallel out to 3.35 Å, and opposed in all of the Fe–Fe pairs at 3.58 Å and in none at 4.31 Å. The spins form (010) layers 1.9 to 3.5 Å apart, two up and two down.", "This is the lowest state found from 26 collinear starts. The list's distances and energies, per Fe, are from rougher runs with fewer k-points, on one structure close to the final one. With the two compared states relaxed and with the full k-points, this state lies 157 meV per Fe below parallel spins. The list leaves out further states, from +10.1 up."]}}